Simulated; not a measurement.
{"formula": "NbFeGe", "space_group": "P-62m", "property": "orbital make-up of the electronic states", "method": {"name": "r²SCAN, with Löwdin's projections of the states", "program": "our DFT code", "known_error": "In our tests on 61 crystals, our DFT code and VASP agreed within 0.05 eV on a centre and 1 point on a share nine times in ten, but another choice of orbitals often changes a share by 10 to 60% of itself, and typically moves a centre by 0.1 eV, or by 0.3 for an early metal's d and 0.7 for a metal's p."}, "notes": ["Our DFT code projects the states on free atoms' orbitals, made orthogonal by Löwdin's method, and our own script averages over energy, so counts and shares are approximate.", "A shell's centre is the mean energy of the middle 80% of its filled states, over all its element's atoms, and its marks are the means around their 10% and 90% points. Its count includes its share of the bonds, so a formally empty shell has one too.", "Energies are from the Fermi level, and states are counted down to −12 eV, or −17 for Nb 4d, Ge 4s and Ge 4p. A shell may have gaps between its marks, so its centre is a mean and needn't be a level. Weight in a distant band can pull a mark far out, and the centre too.", "Densities of states are of both spins, and are converged to about 5%, except beside narrow peaks and in dips. Those at the Fermi level are averaged over about 0.1 eV, so beside a steep edge they take in its tail.", "The rest of the states lies in shells that aren't named, such as most elements' outer s, or in no orbital, as between the atoms. Most metals' empty p shells aren't projected on, so their neighbours' counts and shares take in part of that weight.", "The remaining notes are on the crystal's structure and ground state.", "r²SCAN puts the magnetic metals Cr, Fe and Co too low in energy beside many of their compounds, so one that has been made can seem unstable, most of all where that element is among its competing phases.", "r²SCAN can give a metal moments that are too large, or that the real one lacks, and can choose the wrong order."], "caution": "The crystal's structure or ground state is in some doubt; see the notes after the results.", "values": {"filled_shells": {"Nb 4d": {"electrons_per_atom": 4.4, "centre_eV": -2.82, "lower_mark_eV": -6.6, "upper_mark_eV": -0.8}, "Fe 3d": {"electrons_per_atom": 6.8, "centre_eV": -2.8, "lower_mark_eV": -4.7, "upper_mark_eV": -0.9}, "Ge 4s": {"electrons_per_atom": 1.3, "centre_eV": -10.1, "lower_mark_eV": -11.1, "upper_mark_eV": -6.9}, "Ge 4p": {"electrons_per_atom": 3.1, "centre_eV": -4.13, "lower_mark_eV": -6.1, "upper_mark_eV": -1.9}}, "states_at_the_fermi_level_per_eV_per_atom": 0.52, "mean_states_per_eV_per_atom_in_ranges_from_the_fermi_level": {"−1.5 to 0 eV": 0.59, "−0.3 to 0 eV": 0.36, "0 to 0.3 eV": 0.66, "0 to 1.5 eV": 0.85}, "shares_at_the_fermi_level_percent": {"Nb 4d": 45, "Fe 3d": 42, "Ge 4p": 7, "Ge 4s": 1, "the rest": 5}, "states_at_the_fermi_level_per_eV_per_atom_of_its_element": {"Nb 4d": 0.7, "Fe 3d": 0.65, "Ge 4s": 0.011, "Ge 4p": 0.11}}, "structure": {"cell": {"a": 6.546, "c": 3.553}, "sites": [["Nb", "3f", 0.4092, 0, 0], ["Fe", "3g", 0.7466, 0, 0.5], ["Ge", "1a", 0, 0, 0], ["Ge", "2d", "1/3", "2/3", 0.5]], "relaxed_in": "r²SCAN", "starting_structure": "a calculated one from the Alexandria database"}, "ground_state": {"method": "r²SCAN", "program": "our DFT code", "energy_above_hull_meV_per_atom": 19, "magnetic_order": "antiferromagnetic"}, "notes_on_the_results": {"notes": ["Within 1.5 eV of the Fermi level the density of states, per eV and atom and averaged over about 0.1 eV, is highest (1.24) at +1.35 eV. Within 1.5 eV of the Fermi level it is lowest (0.33) at −0.15 eV.", "The remaining notes are on the crystal's structure and ground state.", "The crystal lies 19 meV per atom above another structure of this formula, one from our own calculations in space group P4/nmm.", "A non-collinear magnetic order, of which none was calculated, is likely to be lower.", "In its magnetic order, a distortion strains the crystal by up to 0.3% and shifts atoms by up to 0.03 Å, which is averaged out in the structure that is given."]}, "run_times": {"this_property": ["Our DFT code, r²SCAN single point with density of states (18 atoms, 240 k-points, 1,140-point k-mesh for the density of states, spin-polarised): 2.3 min on 16 vCPUs (AMD EPYC)."]}}